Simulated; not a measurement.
{"formula": "RbKCu2F8", "space_group": "I-4", "property": "orbital make-up of the electronic states", "method": {"name": "r²SCAN, with Löwdin's projections of the states", "program": "our DFT code", "known_error": "In our tests on 61 crystals, our DFT code and VASP agreed within 0.05 eV on a centre and 1 point on a share nine times in ten, but another choice of orbitals often changes a share by 10 to 60% of itself, and typically moves a centre by 0.1 eV, or by 0.3 for an early metal's d and 0.7 for a metal's p."}, "notes": ["Our DFT code projects the states on free atoms' orbitals, made orthogonal by Löwdin's method, and our own script averages over energy, so counts and shares are approximate.", "A shell's centre is the mean energy of the middle 80% of its filled states, over all its element's atoms, and its marks are the means around their 10% and 90% points. Its count includes its share of the bonds, so a formally empty shell has one too.", "What a shell has below the lowest energy that is counted, as in the 2s bands of N, O and F, is left out, so its count can be short.", "Energies are from the valence-band top, and states are counted down to −12 eV, or −17 for Rb 4p and K 3p. A shell may have gaps between its marks, so its centre is a mean and needn't be a level. Weight in a distant band can pull a mark far out, and the centre too.", "The shares of the highest filled and the lowest empty state are means over any states that are degenerate with them. Those within 0.3 eV can differ, since a flatter band nearby can outweigh that state.", "The rest of the states lies in shells that aren't named, such as most elements' outer s, or in no orbital, as between the atoms. Most metals' empty p shells aren't projected on, so their neighbours' counts and shares take in part of that weight.", "These states are calculated without spin–orbit coupling, which would split Rb 4p.", "The remaining notes are on the crystal's structure and ground state.", "In our tests on oxides and fluorides of Cu or Ag that is beyond divalent, the gap in r²SCAN was typically 45 to 65% narrower than HSE06's, which may itself be too wide."], "values": {"filled_shells": {"Rb 4p": {"electrons_per_atom": 6.0, "centre_eV": -7.07, "lower_mark_eV": -7.1, "upper_mark_eV": -6.9}, "K 3p": {"electrons_per_atom": 6.0, "centre_eV": -9.79, "lower_mark_eV": -9.8, "upper_mark_eV": -9.7}, "Cu 3d": {"electrons_per_atom": 8.8, "centre_eV": -2.06, "lower_mark_eV": -4.6, "upper_mark_eV": -0.1}, "F 2p": {"electrons_per_atom": 5.6, "centre_eV": -1.98, "lower_mark_eV": -4.3, "upper_mark_eV": -0.4}}, "shares_within_0.3_eV_of_the_valence_band_top_percent": {"F 2p": 53, "Cu 3d": 45, "the rest": 2}, "shares_within_0.3_eV_of_the_conduction_band_bottom_percent": {"F 2p": 50, "Cu 3d": 47, "the rest": 3}, "shares_of_the_highest_filled_state_percent": {"F 2p": 60, "Cu 3d": 40, "the rest": 1}, "shares_of_the_lowest_empty_state_percent": {"Cu 3d": 50, "F 2p": 46, "the rest": 4}}, "structure": {"cell": {"a": 5.909, "c": 10.211}, "sites": [["Rb", "2a", 0, 0, 0], ["K", "2c", 0, 0.5, 0.25], ["Cu", "2b", 0, 0, 0.5], ["Cu", "2d", 0, 0.5, 0.75], ["F", "8g", 0.0336, 0.2941, 0.4921], ["F", "8g", 0.0967, 0.7808, 0.7553]], "relaxed_in": "r²SCAN", "starting_structure": "a calculated one from the Alexandria database"}, "ground_state": {"method": "r²SCAN", "program": "our DFT code", "energy_above_hull_meV_per_atom": 64, "magnetic_order": "none"}, "notes_on_the_results": {"notes": ["The highest energy at which Rb 4p holds most of the states is −7.02 eV, and the next band begins 1.95 eV above that. The highest energy at which K 3p holds most of the states is −9.72 eV, and the next band begins 2.55 eV above that."]}, "run_times": {"this_property": ["Our DFT code, r²SCAN single point with density of states (12 atoms, 5×5×5 k-mesh, 11×11×11 k-mesh for the density of states): 29 s on 16 vCPUs (Intel Xeon)."]}}